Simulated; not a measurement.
{"formula": "HfZr3Ge2", "space_group": "Fmm2", "property": "orbital make-up of the electronic states", "method": {"name": "r²SCAN, with Löwdin's projections of the states", "program": "our DFT code", "known_error": "In our tests on 61 crystals, our DFT code and VASP agreed within 0.05 eV on a centre and 1 point on a share nine times in ten, but another choice of orbitals often changes a share by 10 to 60% of itself, and typically moves a centre by 0.1 eV, or by 0.3 for an early metal's d and 0.7 for a metal's p."}, "notes": ["Our DFT code projects the states on free atoms' orbitals, made orthogonal by Löwdin's method, and our own script averages over energy, so counts and shares are approximate.", "A shell's centre is the mean energy of the middle 80% of its filled states, over all its element's atoms, and its marks are the means around their 10% and 90% points. Its count includes its share of the bonds, so a formally empty shell has one too.", "Energies are from the Fermi level, and states are counted down to −17 eV. A shell may have gaps between its marks, so its centre is a mean and needn't be a level. Weight in a distant band can pull a mark far out, and the centre too.", "Densities of states are of both spins, and are converged to about 5%, except beside narrow peaks and in dips. Those at the Fermi level are averaged over about 0.1 eV, so beside a steep edge they take in its tail.", "The rest of the states lies in shells that aren't named, such as most elements' outer s, or in no orbital, as between the atoms. Most metals' empty p shells aren't projected on, so their neighbours' counts and shares take in part of that weight.", "These states are calculated without spin–orbit coupling, which would split Hf 5d."], "values": {"filled_shells": {"Hf 5d": {"electrons_per_atom": 3.0, "centre_eV": -1.49, "lower_mark_eV": -4.9, "upper_mark_eV": -0.4}, "Zr 4d": {"electrons_per_atom": 3.1, "centre_eV": -1.46, "lower_mark_eV": -4.5, "upper_mark_eV": -0.4}, "Ge 4s": {"electrons_per_atom": 1.3, "centre_eV": -8.94, "lower_mark_eV": -10.7, "upper_mark_eV": -4.6}, "Ge 4p": {"electrons_per_atom": 3.0, "centre_eV": -3.0, "lower_mark_eV": -6.2, "upper_mark_eV": -1.2}}, "states_at_the_fermi_level_per_eV_per_atom": 0.46, "mean_states_per_eV_per_atom_in_ranges_from_the_fermi_level": {"−1.5 to 0 eV": 1.05, "−0.3 to 0 eV": 0.51, "0 to 0.3 eV": 0.35, "0 to 1.5 eV": 0.48}, "shares_at_the_fermi_level_percent": {"Zr 4d": 61, "Hf 5d": 21, "Ge 4p": 7, "Ge 4s": 1, "the rest": 10}, "states_at_the_fermi_level_per_eV_per_atom_of_its_element": {"Hf 5d": 0.58, "Zr 4d": 0.57, "Ge 4s": 0.01, "Ge 4p": 0.099}}, "structure": {"cell": {"a": 5.379, "b": 9.386, "c": 9.425}, "sites": [["Hf", "4a", 0, 0, 0], ["Zr", "4a", 0, 0, 0.313], ["Zr", "8c", 0, 0.1556, 0.656], ["Ge", "8b", 0.25, 0.25, 0.4064]], "relaxed_in": "r²SCAN", "starting_structure": "a calculated one from the Open Quantum Materials Database"}, "ground_state": {"method": "r²SCAN", "program": "our DFT code", "energy_above_hull_meV_per_atom": 2, "magnetic_order": "none"}, "notes_on_the_results": {"notes": ["Within 1.5 eV of the Fermi level the density of states, per eV and atom and averaged over about 0.1 eV, is highest (1.61) at −0.90 eV. It stays above half of that from −1.48 to −0.38 eV. Within 1.5 eV of the Fermi level it is lowest (0.27) at +0.30 eV."]}, "run_times": {"this_property": ["Our DFT code, r²SCAN single point with density of states (6 atoms, 9×9×9 k-mesh, 16×16×16 k-mesh for the density of states): 40 s on 16 vCPUs (AMD EPYC)."]}}